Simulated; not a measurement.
{"formula": "LuAgPb", "space_group": "P-62m", "property": "surface energy and work function", "of": {"face": "(1 0 -1 0)", "termination": "half a plane of LuAgPb, with Ag at 1.58 Å beneath it as cut"}, "method": {"name": "r²SCAN on a slab", "program": "dft", "known_error": "In our r²SCAN tests, work functions were 0.2 eV too low on average and up to 0.7 (37 faces of 16 crystals), and five elements' mean surface energies within 21% of measurement; compounds' are untested."}, "notes": ["The surface stress is rough: in our test on one face of a metal, it went from 0.8 to 1.9 N/m with the mesh and the thickness.", "The cut leaves half of one plane on each side, and a face that ends in a whole plane can have very different values.", "The cut breaks 15.1 Lu–Ag (3.28 to 3.56 Å), 12.1 Ag–Pb (2.84 to 2.89 Å), 9.1 Lu–Pb (3.14 to 3.18 Å), 6.0 Ag–Ag (3.16 Å) and 6.0 Lu–Lu (3.81 Å) bonds per nm², for the two new faces together.", "The slab is bare and stoichiometric. A learned potential (PET-OMat) chose its cut and starting positions, from which r²SCAN relaxed it, with its middle held. A reconstruction may have been missed, and no other thickness was tried.", "The values leave out spin–orbit coupling.", "The remaining notes are on the crystal's structure and ground state.", "A real form can lie above another if it is made at high pressure or temperature. DFT can also misrank two forms, as r²SCAN puts rutile above anatase, and hcp Co above bcc."], "caution": "The crystal's structure or ground state is in some doubt; see the notes after the results.", "structure": {"cell": {"a": 7.399, "c": 4.48}, "sites": [["Lu", "3f", 0.43, 0, 0], ["Ag", "3g", 0.7536, 0, 0.5], ["Pb", "1a", 0, 0, 0], ["Pb", "2d", "1/3", "2/3", 0.5]], "relaxed_in": "r²SCAN", "starting_structure": "a calculated one from the Materials Project", "slab": {"atoms": 36, "thickness_A": 12.8, "surface_cell": {"a": 7.4, "b": 8.96, "gamma": 90.0}}}, "values": {"surface_energy_J_per_m2": 1.03, "work_function_eV": 3.78, "tensile_surface_stress_averaged_over_directions_N_per_m": 0.4, "outer_atoms_move_out_from_slab_middle_A": {"Lu": -0.27, "Ag": -0.36, "Pb": 0.51}}, "ground_state": {"method": "r²SCAN", "program": "dft", "energy_above_hull_meV_per_atom": 20, "magnetic_order": "none"}, "notes_on_the_results": {"notes": ["Another cut of this face gives 1.05 J/m², as the mean of its two sides.", "The remaining notes are on the crystal's structure and ground state.", "The crystal lies 20 meV per atom above another structure of this formula, one built by analogy with a form of HoAgPb, in space group P6_3mc."]}, "run_times": {"this_property": ["The learned potential PET-OMat, first guess at the structure, which DFT may not use (9 atoms): 7 s on 4 vCPUs (AMD EPYC).", "The learned potential PET-OMat, screening and relaxations of candidate slabs, 4 runs (at most 112 atoms): from 21 s (1 face) to 7.2 min (11 faces) on 16 vCPUs, summing to 12 min.", "r²SCAN relaxation in a fixed cell, 6 runs (cell with vacuum): from 49 s (18 atoms, 45 k-points, 5 steps) to 19 min (72 atoms, 15 k-points, 8 steps) on 16 vCPUs (Intel Xeon), summing to 29 min.", "r²SCAN single point, 8 runs: from 43 s (27 atoms, 64 k-points, cell with vacuum) to 14 min (72 atoms, 28 k-points, cell with vacuum) on 16 vCPUs (Intel Xeon), summing to 30 min.", "r²SCAN single point, 3 runs (9 atoms): from 53 s (960 k-points) to 4.2 min (1,127 k-points) on 4 vCPUs (Intel Xeon), summing to 9.1 min.", "Together these used 19 vCPU-hours.", "These runs were for 6 cuts of its faces together."]}}